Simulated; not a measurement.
{"formula": "GdAuPb", "space_group": "F-43m", "property": "Bader charges", "method": {"name": "r²SCAN, with Bader's analysis of the density", "program": "our DFT code", "known_error": "In our tests on over 100 crystals, our DFT code's and VASP's mean charges of an element differed by 0.01 e in the median, and by about 0.3 e at most, in perchlorates, where our DFT code's match a calculation with all the electrons."}, "notes": ["A Bader charge is not an oxidation state: in a salt it's usually smaller, and in an alloy it also counts how the atoms share the space.", "Our own script averages the atoms' charges, and gives any maximum of the density on a bond between two like atoms of a non-metal or metalloid to those atoms.", "Electrons between the atoms, as in an electride, count as an atom's unless the density has a maximum there.", "The values leave out spin–orbit coupling.", "The remaining notes are on the crystal's structure and ground state.", "r²SCAN can choose the wrong magnetic order in a metal."], "structure": {"cell": {"a": 6.841}, "sites": [["Gd", "4a", 0, 0, 0], ["Au", "4c", 0.25, 0.25, 0.25], ["Pb", "4b", 0.5, 0.5, 0.5]], "relaxed_in": "r²SCAN", "starting_structure": "a measured one from the Crystallography Open Database"}, "values": {"mean_charges_e": {"Gd": 1.64, "Au": -1.34, "Pb": -0.3}, "mean_basin_volumes_Å3": {"Gd": 19.3, "Au": 28.8, "Pb": 31.9}}, "ground_state": {"method": "r²SCAN", "program": "our DFT code", "energy_above_hull_meV_per_atom": 0, "magnetic_order": "antiferromagnetic"}, "notes_on_the_results": {"notes": ["The remaining notes are on the crystal's structure and ground state.", "Spin–orbit coupling takes the ground state's density of states at the Fermi level from 0.02 to 0.06 per eV per atom."]}, "run_times": {"this_property": ["Our DFT code, r²SCAN single point with Bader charges (6 atoms, 1,372 k-points, spin-polarised): 32 s on 16 vCPUs (AMD EPYC)."]}}